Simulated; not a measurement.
{"formula": "Y6ZnGe2S14", "space_group": "P3", "property": "relaxed structure and formation energy", "method": {"name": "r²SCAN", "program": "dft", "known_error": "On compounds other than oxides and halides in our tests, it missed measured formation enthalpies by 0.06 eV per atom and volumes by 1.6% on average. Its competing phases and elements may have used any of our builds. Put on one zero, their energies agreed within 0.13 meV per atom in nine of ten, but about one magnetic run in fifty ended in another state."}, "notes": ["A learned potential took the relaxation's first steps, and DFT finished it. No distortion of lower symmetry was looked for, except any that an order of spins or orbitals brings, so the crystal may be unstable against one.", "The hull is built from a list of measured and predicted phases of these elements, in the same method. Most of those were relaxed by a learned potential and then loosely by DFT, which in a few left the potential's cell as it was.", "In our tests the cohesive energies of 22 transition metals missed by 0.4 eV per atom on average, and a compound carries its elements' errors in proportion.", "A label such as Y1 counts that element's sites, in the structure's order.", "Our list of phases has no other structure of this formula, so none was compared.", "The gap in r²SCAN is typically 20 to 30% too narrow, by our tests."], "values": {"formation_energy_eV_per_atom": -1.75, "energy_above_hull_meV_per_atom": 11, "cohesive_energy_eV_per_atom": 5.02, "band_gap_eV": 2.43, "gap_is_direct": true, "least_direct_gap_eV": 2.43, "density_g_per_cm3": 4.07, "volume_Å3_per_atom": 21.16, "magnetic_order": "none", "dimensions_of_bonding": 3, "is_polar": true, "nearest_neighbours_Å": {"Ge–S": 2.19, "Zn–S": 2.46, "Y–S": 2.7}, "neighbours": {"Y1": "8 S (7 at 2.71 to 3.03 and 1 at 3.43 Å) [1 more S at 3.99 Å]", "Y2": "8 S (7 at 2.70 to 3.07 and 1 at 3.50 Å) and 1 Zn at 3.31 Å [1 more S at 4.03 Å]", "Zn": "6 S (3 at 2.46 and 3 at 2.65 Å) [ZnS₆ octahedron, angles 87 to 96°]", "Ge1 and Ge2": "4 S at 2.19 to 2.22 Å [GeS₄ tetrahedron, angles 103 to 115°]", "S1, S2, S4 and S6": "1 Ge at 2.19 to 2.22 Å and 3 Y at 2.82 to 3.07 Å", "S3 and S5": "1 Zn at 2.46 to 2.65 Å and 4 Y (3 at 2.70 to 2.78 and 1 at 3.43 to 3.50 Å)"}, "shortest_distances_of_other_pairs_Å": {"Y–Ge": 3.62}, "lowest_mixture_of_other_formulas": [{"formula": "Y2S3", "space_group": "Ia-3", "share_of_atoms": 0.652, "formation_energy_eV_per_atom": -2.408, "structure_is_by_analogy": true}, {"formula": "GeS2", "space_group": "P2_1/c", "share_of_atoms": 0.261, "formation_energy_eV_per_atom": -0.402, "structure_is_from": "the Materials Project"}, {"formula": "ZnS", "space_group": "F-43m", "share_of_atoms": 0.087, "formation_energy_eV_per_atom": -0.982, "structure_is_from": "the Materials Project"}], "energy_above_that_mixture_meV_per_atom": 11}, "structure": {"cell": {"a": 9.746, "c": 5.917}, "sites": [["Y", "3d", 0.1428, 0.3592, 0], ["Y", "3d", 0.3591, 0.2178, 0.5086], ["Zn", "1a", 0, 0, 0.2921], ["Ge", "1b", "1/3", "2/3", 0.4222], ["Ge", "1c", "2/3", "1/3", 0.9335], ["S", "1b", "1/3", "2/3", 0.7943], ["S", "1c", "2/3", "1/3", 0.3043], ["S", "3d", 0.1015, 0.251, 0.5592], ["S", "3d", 0.0963, 0.5727, 0.2647], ["S", "3d", 0.2483, 0.1457, 0.0785], ["S", "3d", 0.5227, 0.0965, 0.7744]], "relaxed_in": "r²SCAN", "before_relaxation": {"source": "a calculated one from the Materials Project", "space_group": "P3", "cell": {"a": 9.931, "c": 5.712}, "sites": [["Y", "3d", 0.1254, 0.3552, 0], ["Y", "3d", 0.3548, 0.2295, 0.4976], ["Zn", "1a", 0, 0, 0.2598], ["Ge", "1b", "1/3", "2/3", 0.4174], ["Ge", "1c", "2/3", "1/3", 0.92], ["S", "1b", "1/3", "2/3", 0.8009], ["S", "1c", "2/3", "1/3", 0.303], ["S", "3d", 0.0884, 0.2501, 0.5098], ["S", "3d", 0.1, 0.5837, 0.2535], ["S", "3d", 0.2495, 0.1587, 0.0306], ["S", "3d", 0.516, 0.0998, 0.7561]]}}, "notes_on_the_results": {"notes": ["Through its 8 S, each Y shares faces with 2 Y and 1 Zn, edges with 4 Y and 1 Ge, and corners with 6 Y, 1 Zn and 2 Ge. Through its 6 S, Zn shares faces with 6 Y, and corners with 6 Y. Through its 4 S, each Ge shares edges with 3 Y, and corners with 6 Y.", "The formation energy is relative to hcp Y (ferromagnetic in r²SCAN, unlike the real metal; the moments lower that metal by about 40 meV per Y atom), hcp Zn, diamond Ge and orthorhombic S₈.", "The Y₂S₃ in the mixture lies 9 meV per atom below a measured form, which is in space group P2_1/m (COD 4030479).", "No moments survive from a start with parallel spins.", "The band gap is direct, at a point near k = (0, 0, 0.36). Here k is in the reciprocal axes of the conventional cell."]}, "run_times": {"relaxation_and_ground_state": ["The learned potential PET-MAD, first guess at the structure, which DFT may not use (23 atoms): 19 s on 4 vCPUs (AMD EPYC).", "r²SCAN single point (23 atoms, 24 k-points, spin-polarised): 35 s on 4 vCPUs (AMD EPYC).", "r²SCAN single point (23 atoms, 112 k-points): 17 s on 16 vCPUs (AMD EPYC).", "r²SCAN relaxation (23 atoms, 24 k-points, 7 steps): 22 s on 16 vCPUs (AMD EPYC).", "r²SCAN single point with band energies, 4 runs (23 atoms, 24 k-points): from 16 s (bands at 28 k-points) to 24 s (bands at 59 k-points) on 16 vCPUs (AMD EPYC), summing to 80 s.", "Together these used 35 vCPU-minutes."]}}